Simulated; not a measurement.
{"formula": "NbFe4Si2", "space_group": "P4_2/mnm", "property": "Bader charges", "method": {"name": "r²SCAN, with Bader's analysis of the density", "program": "our DFT code", "known_error": "In our tests on over 100 crystals, our DFT code's and VASP's mean charges of an element differed by 0.01 e in the median, and by about 0.3 e at most, in perchlorates, where our DFT code's match a calculation with all the electrons."}, "notes": ["A Bader charge is not an oxidation state: in a salt it's usually smaller, and in an alloy it also counts how the atoms share the space.", "Our own script averages the atoms' charges, and gives any maximum of the density on a bond between two like atoms of a non-metal or metalloid to those atoms.", "Electrons between the atoms, as in an electride, count as an atom's unless the density has a maximum there.", "The remaining notes are on the crystal's structure and ground state.", "r²SCAN puts the magnetic metals Cr, Fe and Co too low in energy beside many of their compounds, so one that has been made can seem unstable, most of all where that element is among its competing phases.", "r²SCAN can give a metal moments that are too large, or that the real one lacks, and can choose the wrong order."], "structure": {"cell": {"a": 6.819, "c": 3.829}, "sites": [["Nb", "2a", 0, 0, 0], ["Fe", "8i", 0.1457, 0.6016, 0], ["Si", "4f", 0.2889, 0.2889, 0]], "relaxed_in": "r²SCAN", "starting_structure": "a calculated one from the Alexandria database"}, "values": {"mean_charges_e": {"Nb": 1.21, "Fe": -0.03, "Si": -0.55}, "mean_basin_volumes_Å3": {"Nb": 14.6, "Fe": 11.4, "Si": 14.5}}, "ground_state": {"method": "r²SCAN", "program": "our DFT code", "energy_above_hull_meV_per_atom": 120, "magnetic_order": "ferromagnetic"}, "run_times": {"this_property": ["Our DFT code, r²SCAN single point with Bader charges (14 atoms, 504 k-points, spin-polarised): 24 s on 16 vCPUs (AMD EPYC)."]}}